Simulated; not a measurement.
{"material": "amorphous C₇₃Si₂₇ at 2.215 g/cm³", "family": "covalent amorphous films", "design": {"base": "C", "second": "Si", "second_percent": 27, "third": null, "third_percent": 0, "fourth": null, "fourth_percent": 0, "packing": 78}, "method": "VASP, version 6.6.1. Learned potentials (NEP89, and with Si also a NEP fitted to PBEsol) cool six melts of 100 to 155 atoms at the design's density, with springs that keep H₂, N₂ and O₂ from forming, and with Si also keep O from bonding to C or H. Each melt is cooled at four rates, and PET-MAD anneals the lowest in energy of those with no crystallites or stacked layers, so a design can end amorphous only because it was cooled faster. r²SCAN+rVV10 (PAW, one k-point) relaxes each glass's atoms at 0 K, and gives its stresses under strains of 1.5%, in which the potential proposes how the ions follow. Directions in which it slides are pinned, which can raise a modulus and lower κ, and a cell over 1.6 times as stiff as the median is left out. On four cells, r²SCAN gives the spectrum of independent electrons, whose empty bands are raised by HSE06's shift, and a finite field gives ε∞ and the Born charges, for κ. Where those miss their sum rule by over 0.015 e an atom the field is run again, and one that stays over 0.1 is left out. The index is from that ε∞, with the spectrum's dispersion. A cell has no ε∞ where its r²SCAN gap at the field's one k-point is under 0.25 eV, or where ε∞ differs by over 1.4 times between axes, is over 20, or lies far above its own spectrum's sum. Each cell's numbers of atoms are rounded so that it has an even number of electrons. The random starts are fixed, so a design always gives the same cells, and designs a point or two apart often share some.", "check_against_measurements": {"summary": "Against measurements on deposited films, at their measured densities, this method's mean error, and its root-mean-square error in a change, were: Young's modulus 15% high and 31% (9 cases, and 4 with no value); index 31% high and 76% (10 cases, and 7 with no value); dielectric constant κ 4% low and 23% (13 cases, and 1 with no value). Over amorphous materials of all sorts, they were 1% high and 2% for 50 bond lengths, and 1% high and 13% for 53 coordination numbers. The index did no better than predicting no change. No formation energy or thermal conductivity was compared.", "properties": {"Young's modulus": {"bar": "missed, with an error in a change of 31%, against a bar of 22% and 143% for predicting no change", "least_change_taken_as_resolved": "37%"}, "dielectric constant κ": {"bar": "missed, with an error in a change of 23%, against a bar of 15% and 40% for predicting no change", "least_change_taken_as_resolved": "27%"}, "mean bond length": {"bar": "missed, with an error in a change of 2.7% among films, against a bar of 2% and 22% for predicting no change", "least_change_taken_as_resolved": "4%"}, "mean coordination number": {"bar": "missed, with an error in a change of 13% (15% among films), against a bar of 10% and 69% for predicting no change", "least_change_taken_as_resolved": "17%"}}, "failed": {"refractive index": "an error in a change of 76%, against a bar of 3.5% and 18% for predicting no change"}}, "no_result": "Too few cells gave a relaxed glass. 5 of the 6 melts ended with crystallites or stacked layers, and are left out.", "run_times": ["melt and quenches on learned NEPs in LAMMPS, and an anneal on PET-MAD-S 1.6, 6 runs (100 atoms): 5,076 to 5,614 s each on 4 vCPUs (AMD EPYC).", "r²SCAN+rVV10 relaxation in VASP (100 atoms): 528 s on 16 vCPUs (Intel Xeon).", "r²SCAN+rVV10 elastic constants in VASP (100 atoms): 555 s on 16 vCPUs (Intel Xeon)."]}